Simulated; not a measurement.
{"formula": "Nd4B4O11F2", "space_group": "C2/c", "property": "infrared spectrum", "method": {"name": "r²SCAN, from the harmonic vibrations at Γ and the Born charges", "program": "our DFT code", "known_error": "In our tests of r²SCAN on 200 measured infrared and Raman lines of 41 crystals, half of the frequencies were within 1.6% and nine in ten within 7%, soft ones worst, but no intensity was compared with a measurement; none of those tests used our PAW files with 4f in the core."}, "notes": ["By symmetry, the optical modes are 31Ag + 32Bg, seen in Raman spectra alone; and 30Au + 30Bu, seen in infrared spectra alone.", "Only a few kinds of bond are examined in naming a mode's motion, so it may also stretch others.", "The lines are at their harmonic, transverse frequencies. Stability away from Γ wasn't calculated. Intensities are areas, averaged over directions and for a mole of the formula as it's written. A relative one has the largest as 100, and is null where symmetry forbids the line. Brackets give the direction of the field that is absorbed. Only the main shares of the kinetic energy are given.", "The remaining notes are on the crystal's structure and ground state.", "Nd is calculated as trivalent, with its 4f electrons held in the core, so their moment and levels are left out. Its PAW file is pslibrary's, regenerated with an added f projector that was set by agreement with VASP.", "The gap in r²SCAN is usually too narrow, but the 4f levels that are left out, above all Pr's and Tb's, can really lie inside a wide gap, and make the real one narrower still."], "values": {"infrared_active_lines": 60, "strongest_line_cm-1": 1266, "its_intensity_km_per_mol": 2929, "total_intensity_km_per_mol": 17857, "highest_polar_longitudinal_frequency_cm-1": 1392, "lines": [{"frequency_cm-1": 68, "symmetry": "Au (∥ b)", "relative_intensity": 0, "raman_active": false, "kinetic_energy": "Nd 86%"}, {"frequency_cm-1": 69, "symmetry": "Bg", "relative_intensity": null, "raman_active": true, "kinetic_energy": "Nd 71%, O 23%"}, {"frequency_cm-1": 78, "symmetry": "Ag", "relative_intensity": null, "raman_active": true, "kinetic_energy": "Nd 81%"}, {"frequency_cm-1": 79, "symmetry": "Bu (⊥ b)", "relative_intensity": 1, "raman_active": false, "kinetic_energy": "Nd 78%"}, {"frequency_cm-1": 87, "symmetry": "Bg", "relative_intensity": null, "raman_active": true, "kinetic_energy": "Nd 81%"}, {"frequency_cm-1": 91, "symmetry": "Bg", "relative_intensity": null, "raman_active": true, "kinetic_energy": "Nd 87%"}, {"frequency_cm-1": 93, "symmetry": "Bu (⊥ b)", "relative_intensity": 6, "raman_active": false, "kinetic_energy": "Nd 63%, O 24%"}, {"frequency_cm-1": 95, "symmetry": "Ag", "relative_intensity": null, "raman_active": true, "kinetic_energy": "Nd 97%"}, {"frequency_cm-1": 114, "symmetry": "Ag", "relative_intensity": null, "raman_active": true, "kinetic_energy": "Nd 76%, O 20%"}, {"frequency_cm-1": 118, "symmetry": "Bg", "relative_intensity": null, "raman_active": true, "kinetic_energy": "Nd 90%"}, {"frequency_cm-1": 119, "symmetry": "Bu (⊥ b)", "relative_intensity": 2, "raman_active": false, "kinetic_energy": "Nd 93%"}, {"frequency_cm-1": 123, "symmetry": "Au (∥ b)", "relative_intensity": 0, "raman_active": false, "kinetic_energy": "Nd 98%"}, {"frequency_cm-1": 124, "symmetry": "Ag", "relative_intensity": null, "raman_active": true, "kinetic_energy": "Nd 78%"}, {"frequency_cm-1": 128, "symmetry": "Au (∥ b)", "relative_intensity": 1, "raman_active": false, "kinetic_energy": "Nd 91%"}, {"frequency_cm-1": 136, "symmetry": "Bg", "relative_intensity": null, "raman_active": true, "kinetic_energy": "Nd 64%, F 20%"}, {"frequency_cm-1": 140, "symmetry": "Ag", "relative_intensity": null, "raman_active": true, "kinetic_energy": "Nd 69%, O 15%"}, {"frequency_cm-1": 141, "symmetry": "Au (∥ b)", "relative_intensity": 0, "raman_active": false, "kinetic_energy": "Nd 80%, O 16%"}, {"frequency_cm-1": 153, "symmetry": "Bu (⊥ b)", "relative_intensity": 17, "raman_active": false, "kinetic_energy": "F 43%, Nd 32%, O 23%"}, {"frequency_cm-1": 158, "symmetry": "Au (∥ b)", "relative_intensity": 2, "raman_active": false, "kinetic_energy": "F 44%, Nd 29%, O 24%"}, {"frequency_cm-1": 161, "symmetry": "Ag", "relative_intensity": null, "raman_active": true, "kinetic_energy": "Nd 77%, F 17%"}, {"frequency_cm-1": 162, "symmetry": "Bg", "relative_intensity": null, "raman_active": true, "kinetic_energy": "Nd 47%, O 38%"}, {"frequency_cm-1": 170, "symmetry": "Bu (⊥ b)", "relative_intensity": 10, "raman_active": false, "kinetic_energy": "Nd 63%, O 24%"}, {"frequency_cm-1": 181, "symmetry": "Bg", "relative_intensity": null, "raman_active": true, "kinetic_energy": "Nd 48%, O 31%, F 17%"}, {"frequency_cm-1": 183, "symmetry": "Ag", "relative_intensity": null, "raman_active": true, "kinetic_energy": "O 51%, F 24%, Nd 18%"}, {"frequency_cm-1": 188, "symmetry": "Bu (⊥ b)", "relative_intensity": 1, "raman_active": false, "kinetic_energy": "O 37%, F 31%, Nd 29%", "motion": "stretches Nd–F and Nd–O"}, {"frequency_cm-1": 191, "symmetry": "Au (∥ b)", "relative_intensity": 19, "raman_active": false, "kinetic_energy": "F 44%, O 35%, Nd 18%", "motion": "stretches Nd–F"}, {"frequency_cm-1": 196, "symmetry": "Bg", "relative_intensity": null, "raman_active": true, "kinetic_energy": "Nd 47%, O 45%"}, {"frequency_cm-1": 199, "symmetry": "Au (∥ b)", "relative_intensity": 0, "raman_active": false, "kinetic_energy": "Nd 67%, O 17%"}, {"frequency_cm-1": 206, "symmetry": "Bu (⊥ b)", "relative_intensity": 17, "raman_active": false, "kinetic_energy": "O 40%, Nd 38%, F 17%"}, {"frequency_cm-1": 216, "symmetry": "Ag", "relative_intensity": null, "raman_active": true, "kinetic_energy": "O 55%, Nd 29%"}, {"frequency_cm-1": 218, "symmetry": "Bg", "relative_intensity": null, "raman_active": true, "kinetic_energy": "F 57%, O 23%, Nd 18%", "motion": "stretches Nd–F"}, {"frequency_cm-1": 230, "symmetry": "Au (∥ b)", "relative_intensity": 13, "raman_active": false, "kinetic_energy": "O 52%, Nd 21%, F 20%"}, {"frequency_cm-1": 232, "symmetry": "Bu (⊥ b)", "relative_intensity": 12, "raman_active": false, "kinetic_energy": "O 50%, F 23%, Nd 18%", "motion": "stretches Nd–O"}, {"frequency_cm-1": 234, "symmetry": "Au (∥ b)", "relative_intensity": 7, "raman_active": false, "kinetic_energy": "O 39%, F 37%, Nd 17%", "motion": "stretches Nd–O and Nd–F"}, {"frequency_cm-1": 235, "symmetry": "Ag", "relative_intensity": null, "raman_active": true, "kinetic_energy": "F 46%, Nd 40%"}, {"frequency_cm-1": 238, "symmetry": "Bg", "relative_intensity": null, "raman_active": true, "kinetic_energy": "O 63%, F 23%", "motion": "bends B₄O₁₁ groups"}, {"frequency_cm-1": 241, "symmetry": "Bu (⊥ b)", "relative_intensity": 5, "raman_active": false, "kinetic_energy": "F 41%, O 40%", "motion": "stretches Nd–F and Nd–O"}, {"frequency_cm-1": 247, "symmetry": "Bg", "relative_intensity": null, "raman_active": true, "kinetic_energy": "O 56%, F 20%"}, {"frequency_cm-1": 248, "symmetry": "Ag", "relative_intensity": null, "raman_active": true, "kinetic_energy": "O 48%, F 34%", "motion": "stretches Nd–F and Nd–O"}, {"frequency_cm-1": 254, "symmetry": "Bu (⊥ b)", "relative_intensity": 17, "raman_active": false, "kinetic_energy": "O 58%, F 17%", "motion": "stretches Nd–O"}, {"frequency_cm-1": 261, "symmetry": "Au (∥ b)", "relative_intensity": 2, "raman_active": false, "kinetic_energy": "F 45%, O 44%", "motion": "stretches Nd–F and Nd–O"}, {"frequency_cm-1": 269, "symmetry": "Ag", "relative_intensity": null, "raman_active": true, "kinetic_energy": "O 75%", "motion": "bends B₄O₁₁ groups"}, {"frequency_cm-1": 275, "symmetry": "Bu (⊥ b)", "relative_intensity": 9, "raman_active": false, "kinetic_energy": "O 72%, F 16%", "motion": "stretches Nd–O"}, {"frequency_cm-1": 275, "symmetry": "Bg", "relative_intensity": null, "raman_active": true, "kinetic_energy": "O 68%, B 15%"}, {"frequency_cm-1": 279, "symmetry": "Ag", "relative_intensity": null, "raman_active": true, "kinetic_energy": "F 48%, O 43%", "motion": "stretches Nd–F and Nd–O"}, {"frequency_cm-1": 286, "symmetry": "Bg", "relative_intensity": null, "raman_active": true, "kinetic_energy": "O 56%, F 41%", "motion": "stretches Nd–F and Nd–O"}, {"frequency_cm-1": 288, "symmetry": "Au (∥ b)", "relative_intensity": 5, "raman_active": false, "kinetic_energy": "O 82%", "motion": "bends B₄O₁₁ groups"}, {"frequency_cm-1": 294, "symmetry": "Ag", "relative_intensity": null, "raman_active": true, "kinetic_energy": "O 62%, F 30%"}, {"frequency_cm-1": 301, "symmetry": "Bg", "relative_intensity": null, "raman_active": true, "kinetic_energy": "O 54%, F 39%", "motion": "stretches Nd–O and Nd–F"}, {"frequency_cm-1": 311, "symmetry": "Bu (⊥ b)", "relative_intensity": 1, "raman_active": false, "kinetic_energy": "O 88%", "motion": "stretches Nd–O"}, {"frequency_cm-1": 319, "symmetry": "Au (∥ b)", "relative_intensity": 0, "raman_active": false, "kinetic_energy": "F 51%, O 39%"}, {"frequency_cm-1": 319, "symmetry": "Bu (⊥ b)", "relative_intensity": 1, "raman_active": false, "kinetic_energy": "O 68%, F 26%", "motion": "bends B₄O₁₁ groups"}, {"frequency_cm-1": 325, "symmetry": "Bg", "relative_intensity": null, "raman_active": true, "kinetic_energy": "O 75%, B 16%", "motion": "stretches Nd–O"}, {"frequency_cm-1": 328, "symmetry": "Ag", "relative_intensity": null, "raman_active": true, "kinetic_energy": "O 84%", "motion": "bends B₄O₁₁ groups"}, {"frequency_cm-1": 329, "symmetry": "Ag", "relative_intensity": null, "raman_active": true, "kinetic_energy": "O 63%, F 21%, B 15%", "motion": "stretches Nd–O"}, {"frequency_cm-1": 329, "symmetry": "Bu (⊥ b)", "relative_intensity": 6, "raman_active": false, "kinetic_energy": "O 57%, F 36%", "motion": "stretches Nd–O"}, {"frequency_cm-1": 335, "symmetry": "Au (∥ b)", "relative_intensity": 2, "raman_active": false, "kinetic_energy": "O 78%", "motion": "bends B₄O₁₁ groups"}, {"frequency_cm-1": 340, "symmetry": "Au (∥ b)", "relative_intensity": 0, "raman_active": false, "kinetic_energy": "O 88%", "motion": "bends B₄O₁₁ groups"}, {"frequency_cm-1": 352, "symmetry": "Bg", "relative_intensity": null, "raman_active": true, "kinetic_energy": "O 62%, F 31%", "motion": "stretches Nd–O"}, {"frequency_cm-1": 356, "symmetry": "Au (∥ b)", "relative_intensity": 0, "raman_active": false, "kinetic_energy": "O 97%", "motion": "bends B₄O₁₁ groups"}, {"frequency_cm-1": 360, "symmetry": "Ag", "relative_intensity": null, "raman_active": true, "kinetic_energy": "O 86%", "motion": "bends B₄O₁₁ groups"}, {"frequency_cm-1": 372, "symmetry": "Bg", "relative_intensity": null, "raman_active": true, "kinetic_energy": "O 89%", "motion": "bends B₄O₁₁ groups"}, {"frequency_cm-1": 373, "symmetry": "Bu (⊥ b)", "relative_intensity": 2, "raman_active": false, "kinetic_energy": "O 84%", "motion": "bends B₄O₁₁ groups"}, {"frequency_cm-1": 383, "symmetry": "Ag", "relative_intensity": null, "raman_active": true, "kinetic_energy": "O 84%", "motion": "bends B₄O₁₁ groups"}, {"frequency_cm-1": 386, "symmetry": "Au (∥ b)", "relative_intensity": 0, "raman_active": false, "kinetic_energy": "O 93%", "motion": "bends B₄O₁₁ groups"}, {"frequency_cm-1": 400, "symmetry": "Ag", "relative_intensity": null, "raman_active": true, "kinetic_energy": "O 93%", "motion": "bends B₄O₁₁ groups"}, {"frequency_cm-1": 406, "symmetry": "Au (∥ b)", "relative_intensity": 1, "raman_active": false, "kinetic_energy": "O 73%, B 16%", "motion": "bends B₄O₁₁ groups"}, {"frequency_cm-1": 410, "symmetry": "Bg", "relative_intensity": null, "raman_active": true, "kinetic_energy": "O 88%", "motion": "bends B₄O₁₁ groups"}, {"frequency_cm-1": 418, "symmetry": "Bu (⊥ b)", "relative_intensity": 1, "raman_active": false, "kinetic_energy": "O 95%", "motion": "bends B₄O₁₁ groups"}, {"frequency_cm-1": 426, "symmetry": "Bg", "relative_intensity": null, "raman_active": true, "kinetic_energy": "O 74%, B 23%", "motion": "bends B₄O₁₁ groups"}, {"frequency_cm-1": 443, "symmetry": "Ag", "relative_intensity": null, "raman_active": true, "kinetic_energy": "O 78%, B 20%", "motion": "bends B₄O₁₁ groups"}, {"frequency_cm-1": 444, "symmetry": "Bg", "relative_intensity": null, "raman_active": true, "kinetic_energy": "O 90%", "motion": "bends B₄O₁₁ groups"}, {"frequency_cm-1": 445, "symmetry": "Bu (⊥ b)", "relative_intensity": 0, "raman_active": false, "kinetic_energy": "O 86%", "motion": "bends B₄O₁₁ groups"}, {"frequency_cm-1": 445, "symmetry": "Au (∥ b)", "relative_intensity": 0, "raman_active": false, "kinetic_energy": "O 80%", "motion": "bends B₄O₁₁ groups"}, {"frequency_cm-1": 459, "symmetry": "Bu (⊥ b)", "relative_intensity": 2, "raman_active": false, "kinetic_energy": "O 74%, B 23%", "motion": "bends B₄O₁₁ groups"}, {"frequency_cm-1": 515, "symmetry": "Ag", "relative_intensity": null, "raman_active": true, "kinetic_energy": "O 93%", "motion": "bends B₄O₁₁ groups"}, {"frequency_cm-1": 518, "symmetry": "Au (∥ b)", "relative_intensity": 1, "raman_active": false, "kinetic_energy": "O 93%", "motion": "bends B₄O₁₁ groups"}, {"frequency_cm-1": 581, "symmetry": "Bu (⊥ b)", "relative_intensity": 4, "raman_active": false, "kinetic_energy": "O 88%", "motion": "bends B₄O₁₁ groups"}, {"frequency_cm-1": 587, "symmetry": "Bg", "relative_intensity": null, "raman_active": true, "kinetic_energy": "O 87%", "motion": "bends B₄O₁₁ groups"}, {"frequency_cm-1": 608, "symmetry": "Ag", "relative_intensity": null, "raman_active": true, "kinetic_energy": "O 83%, B 16%", "motion": "bends B₄O₁₁ groups"}, {"frequency_cm-1": 615, "symmetry": "Au (∥ b)", "relative_intensity": 0, "raman_active": false, "kinetic_energy": "O 87%", "motion": "bends B₄O₁₁ groups"}, {"frequency_cm-1": 630, "symmetry": "Bu (⊥ b)", "relative_intensity": 11, "raman_active": false, "kinetic_energy": "O 75%, B 25%", "motion": "bends B₄O₁₁ groups"}, {"frequency_cm-1": 634, "symmetry": "Bg", "relative_intensity": null, "raman_active": true, "kinetic_energy": "O 82%, B 17%", "motion": "bends B₄O₁₁ groups"}, {"frequency_cm-1": 646, "symmetry": "Ag", "relative_intensity": null, "raman_active": true, "kinetic_energy": "O 93%", "motion": "bends B₄O₁₁ groups"}, {"frequency_cm-1": 653, "symmetry": "Bg", "relative_intensity": null, "raman_active": true, "kinetic_energy": "O 89%", "motion": "bends B₄O₁₁ groups"}, {"frequency_cm-1": 653, "symmetry": "Au (∥ b)", "relative_intensity": 0, "raman_active": false, "kinetic_energy": "O 92%", "motion": "bends B₄O₁₁ groups"}, {"frequency_cm-1": 657, "symmetry": "Bu (⊥ b)", "relative_intensity": 6, "raman_active": false, "kinetic_energy": "O 88%", "motion": "bends B₄O₁₁ groups"}, {"frequency_cm-1": 670, "symmetry": "Ag", "relative_intensity": null, "raman_active": true, "kinetic_energy": "O 86%", "motion": "bends B₄O₁₁ groups"}, {"frequency_cm-1": 680, "symmetry": "Au (∥ b)", "relative_intensity": 0, "raman_active": false, "kinetic_energy": "O 84%, B 16%", "motion": "bends B₄O₁₁ groups"}, {"frequency_cm-1": 683, "symmetry": "Bu (⊥ b)", "relative_intensity": 12, "raman_active": false, "kinetic_energy": "O 75%, B 25%", "motion": "bends B₄O₁₁ groups"}, {"frequency_cm-1": 686, "symmetry": "Bg", "relative_intensity": null, "raman_active": true, "kinetic_energy": "O 88%", "motion": "bends B₄O₁₁ groups"}, {"frequency_cm-1": 698, "symmetry": "Au (∥ b)", "relative_intensity": 0, "raman_active": false, "kinetic_energy": "B 65%, O 34%", "motion": "bends B₄O₁₁ groups"}, {"frequency_cm-1": 699, "symmetry": "Bu (⊥ b)", "relative_intensity": 26, "raman_active": false, "kinetic_energy": "B 59%, O 41%", "motion": "bends B₄O₁₁ groups"}, {"frequency_cm-1": 725, "symmetry": "Bu (⊥ b)", "relative_intensity": 41, "raman_active": false, "kinetic_energy": "O 55%, B 45%", "motion": "bends B₄O₁₁ groups"}, {"frequency_cm-1": 731, "symmetry": "Ag", "relative_intensity": null, "raman_active": true, "kinetic_energy": "O 57%, B 42%"}, {"frequency_cm-1": 742, "symmetry": "Au (∥ b)", "relative_intensity": 1, "raman_active": false, "kinetic_energy": "O 66%, B 33%", "motion": "stretches B–O"}, {"frequency_cm-1": 760, "symmetry": "Bg", "relative_intensity": null, "raman_active": true, "kinetic_energy": "B 61%, O 38%", "motion": "bends B₄O₁₁ groups"}, {"frequency_cm-1": 764, "symmetry": "Ag", "relative_intensity": null, "raman_active": true, "kinetic_energy": "B 71%, O 28%", "motion": "bends B₄O₁₁ groups"}, {"frequency_cm-1": 770, "symmetry": "Bg", "relative_intensity": null, "raman_active": true, "kinetic_energy": "O 52%, B 48%"}, {"frequency_cm-1": 797, "symmetry": "Ag", "relative_intensity": null, "raman_active": true, "kinetic_energy": "O 59%, B 41%", "motion": "stretches B–O"}, {"frequency_cm-1": 811, "symmetry": "Au (∥ b)", "relative_intensity": 0, "raman_active": false, "kinetic_energy": "B 54%, O 45%", "motion": "stretches B–O"}, {"frequency_cm-1": 875, "symmetry": "Bu (⊥ b)", "relative_intensity": 64, "raman_active": false, "kinetic_energy": "B 64%, O 36%", "motion": "stretches B–O"}, {"frequency_cm-1": 876, "symmetry": "Bg", "relative_intensity": null, "raman_active": true, "kinetic_energy": "O 52%, B 48%", "motion": "stretches B–O"}, {"frequency_cm-1": 880, "symmetry": "Bu (⊥ b)", "relative_intensity": 28, "raman_active": false, "kinetic_energy": "O 86%", "motion": "stretches B–O"}, {"frequency_cm-1": 924, "symmetry": "Bg", "relative_intensity": null, "raman_active": true, "kinetic_energy": "O 62%, B 38%", "motion": "stretches B–O"}, {"frequency_cm-1": 947, "symmetry": "Au (∥ b)", "relative_intensity": 0, "raman_active": false, "kinetic_energy": "O 93%", "motion": "stretches B–O"}, {"frequency_cm-1": 956, "symmetry": "Ag", "relative_intensity": null, "raman_active": true, "kinetic_energy": "O 90%", "motion": "stretches B–O"}, {"frequency_cm-1": 964, "symmetry": "Bu (⊥ b)", "relative_intensity": 2, "raman_active": false, "kinetic_energy": "O 98%", "motion": "stretches B–O"}, {"frequency_cm-1": 970, "symmetry": "Bg", "relative_intensity": null, "raman_active": true, "kinetic_energy": "O 98%", "motion": "stretches B–O"}, {"frequency_cm-1": 996, "symmetry": "Au (∥ b)", "relative_intensity": 0, "raman_active": false, "kinetic_energy": "B 67%, O 33%", "motion": "stretches B–O"}, {"frequency_cm-1": 999, "symmetry": "Ag", "relative_intensity": null, "raman_active": true, "kinetic_energy": "B 64%, O 36%", "motion": "stretches B–O"}, {"frequency_cm-1": 1075, "symmetry": "Bu (⊥ b)", "relative_intensity": 2, "raman_active": false, "kinetic_energy": "B 76%, O 24%", "motion": "stretches B–O antisymmetrically"}, {"frequency_cm-1": 1076, "symmetry": "Bg", "relative_intensity": null, "raman_active": true, "kinetic_energy": "B 76%, O 24%", "motion": "stretches B–O antisymmetrically"}, {"frequency_cm-1": 1098, "symmetry": "Ag", "relative_intensity": null, "raman_active": true, "kinetic_energy": "B 78%, O 22%", "motion": "stretches B–O"}, {"frequency_cm-1": 1099, "symmetry": "Au (∥ b)", "relative_intensity": 63, "raman_active": false, "kinetic_energy": "B 77%, O 22%", "motion": "stretches B–O"}, {"frequency_cm-1": 1255, "symmetry": "Bg", "relative_intensity": null, "raman_active": true, "kinetic_energy": "B 72%, O 28%", "motion": "stretches B–O"}, {"frequency_cm-1": 1256, "symmetry": "Ag", "relative_intensity": null, "raman_active": true, "kinetic_energy": "B 73%, O 27%", "motion": "stretches B–O"}, {"frequency_cm-1": 1262, "symmetry": "Bu (⊥ b)", "relative_intensity": 7, "raman_active": false, "kinetic_energy": "B 74%, O 26%", "motion": "stretches B–O"}, {"frequency_cm-1": 1266, "symmetry": "Au (∥ b)", "relative_intensity": 100, "raman_active": false, "kinetic_energy": "B 75%, O 25%", "motion": "stretches B–O"}, {"frequency_cm-1": 1290, "symmetry": "Ag", "relative_intensity": null, "raman_active": true, "kinetic_energy": "B 74%, O 26%", "motion": "stretches B–O antisymmetrically"}, {"frequency_cm-1": 1291, "symmetry": "Bg", "relative_intensity": null, "raman_active": true, "kinetic_energy": "B 73%, O 27%", "motion": "stretches B–O antisymmetrically"}, {"frequency_cm-1": 1327, "symmetry": "Bu (⊥ b)", "relative_intensity": 71, "raman_active": false, "kinetic_energy": "B 74%, O 26%", "motion": "stretches B–O antisymmetrically"}, {"frequency_cm-1": 1383, "symmetry": "Au (∥ b)", "relative_intensity": 3, "raman_active": false, "kinetic_energy": "B 72%, O 28%", "motion": "stretches B–O"}]}, "structure": {"cell": {"a": 13.885, "b": 4.706, "c": 13.971, "beta": 91.07}, "sites": [["Nd", "8f", 0.0583, 0.0262, 0.3707], ["Nd", "8f", 0.2211, 0.0228, 0.1283], ["B", "8f", 0.0925, 0.4818, 0.215], ["B", "8f", 0.0944, 0.4503, 0.5271], ["O", "4e", 0, 0.358, 0.25], ["O", "8f", 0.0804, 0.164, 0.5371], ["O", "8f", 0.0876, 0.376, 0.1073], ["O", "8f", 0.0997, 0.2206, 0.7253], ["O", "8f", 0.1125, 0.444, 0.9383], ["O", "8f", 0.171, 0.3192, 0.2574], ["F", "8f", 0.23, 0.0217, 0.4244]], "relaxed_in": "r²SCAN", "starting_structure": "a calculated one from the Materials Project"}, "ground_state": {"method": "r²SCAN", "program": "our DFT code", "energy_above_hull_meV_per_atom": 0, "magnetic_order_without_4f_moments": "none"}, "notes_on_the_results": {"notes": ["The Born charges, as means over directions and each element's atoms, are 4.00 for Nd, 2.41 for B, −2.07 for O and −1.43 for F. A line's dipole needn't follow from the mean Born charges, since their principal values run from 0.97 to 3.16 for B and from −2.84 to −1.44 for O."]}, "run_times": {"this_property": ["Our DFT code, r²SCAN DFPT Γ-point phonons, permittivity and Born charges with their ground state (42 atoms, 24 k-points): 31 min on 16 vCPUs (Intel Xeon)."]}}